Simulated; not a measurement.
{"formula": "Ba3PtO6", "space_group": "C2/m", "property": "electronic permittivity and Born charges", "method": {"name": "HSE06 perturbation theory, with the ions held, on the structure from r²SCAN, in its magnetic order", "program": "dft", "known_error": "In our tests of HSE06 on 15 magnetic insulators, beside four in which it gave no value or didn't finish, the electronic permittivity was typically 6% from the measured one, and no crystal's mean error was much over 10%, except in two compounds of Eu, whose values were 20 and 51% too high, but no tested crystal had a moment on a 4d or 5d metal."}, "notes": ["HSE06, or a U, can also open a gap in a crystal that is really a metal, and an insulator's response then doesn't apply to it.", "The indices and the reflectance, at normal incidence, hold well below the gap and above the vibrations, and the polarisability is by Clausius and Mossotti's relation. A single permittivity is a mean over directions, and the single index and the reflectance follow from the mean electronic permittivity. The principal indices are listed lowest first, and the birefringence is their spread.", "Tensors have x along a and y in the plane of a and b, and a Born tensor is that of the atom at its site's listed position, with a row for each direction of the field. An element's sites are numbered in the structure's order.", "The structure's stability wasn't tested in HSE06.", "The remaining notes are on the crystal's structure and ground state.", "The ground state's two gaps alone don't show whether spin–orbit coupling has inverted the bands.", "Without a U, r²SCAN can turn an insulating oxide or halide with moments into a metal.", "The magnetic orders were compared without spin–orbit coupling, which is strong on Pt, and can change which is lowest.", "r²SCAN can give a metal moments that are too large, or that the real one lacks, and can choose the wrong order."], "caution": "Some of these results are doubtful; see the notes after them.", "structure": {"cell": {"a": 10.468, "b": 6.074, "c": 6.35, "beta": 123.38}, "sites": [["Ba", "2a", 0, 0, 0], ["Ba", "4i", 0.2395, 0, 0.7247], ["Pt", "2d", 0, 0.5, 0.5], ["O", "4i", 0.2915, 0, 0.2058], ["O", "8j", 0.0535, 0.2724, 0.3421]], "relaxed_in": "r²SCAN", "starting_structure": "a calculated one from the Alexandria database"}, "values": {"electronic_permittivity": 6.18, "refractive_index": 2.49, "principal_refractive_indices": [2.428, 2.489, 2.541], "birefringence": 0.113, "reflectance_below_the_gap": 0.182, "electronic_polarisability_Å3_per_formula_unit": 25.5, "electronic_permittivity_tensor": [[6.41, 0, 0.16], [0, 6.19, 0], [0.16, 0, 5.94]], "born_charges_e": [{"site": "Ba1", "mean": 4.07, "tensor": [[3.83, 0, -0.9], [0, 3.86, 0], [0.78, 0, 4.53]]}, {"site": "Ba2", "mean": 2.76, "tensor": [[2.87, 0, 0.26], [0, 2.86, 0], [-0.14, 0, 2.56]]}, {"site": "Pt", "mean": 7.07, "tensor": [[7.5, 0, 0.33], [0, 6.72, 0], [1.15, 0, 6.99]]}, {"site": "O1", "mean": -3.05, "tensor": [[-3.37, 0, -1.27], [0, -2.12, 0], [-1.52, 0, -3.67]]}, {"site": "O2", "mean": -2.64, "tensor": [[-2.59, 1.36, 0.65], [1.28, -3.01, -1.06], [0.35, -0.83, -2.32]]}]}, "ground_state": {"method": "r²SCAN", "program": "dft", "energy_above_hull_meV_per_atom": 61, "magnetic_order": "ferromagnetic"}, "notes_on_the_results": {"notes": ["Those differ slightly, which adds to the error of any difference between the runs, and can by itself fail a check.", "The field's first k-mesh was too coarse, so HSE06's response is from a finer one.", "The crystal has no gap in r²SCAN, and a separate run found one of 0.49 eV in HSE06. That gap is without spin–orbit coupling, which could narrow or close it.", "Where the gap without exact exchange is narrow or closed, as it is here, HSE06's electronic permittivity can be far off.", "Spin–orbit coupling may invert the bands, and these values, which leave it out, could then be far off.", "The remaining notes are on the crystal's structure and ground state.", "The crystal's relaxation began in space group P2_1/c with 20 atoms in the primitive cell, and ended within 0.03 Å of the higher symmetry of space group C2/m.", "By the formula's charges, its Pt has four 5d electrons, and in an octahedron spin–orbit coupling usually leaves such an ion with no moment (J = 0). So the real crystal may well have no moments on Pt, and no order of them. In our tests K₂OsBr₆ and Ba₂YIrO₆ kept their moments even with the coupling, though both are really non-magnetic (Warzanowski et al., doi:10.1103/PhysRevB.108.125120, 2023; and Hammerath et al., arXiv:1707.06027, 2017)."]}, "run_times": {"this_property": ["HSE06 single point (10 atoms, 48 k-points, spin-polarised): 43 s on 16 vCPUs (Intel Xeon).", "HSE06 DFPT permittivity and Born charges with their ground state (10 atoms, 48 k-points, spin-polarised): 19 min on 32 vCPUs (Intel Xeon).", "PBEsol+U single point, 8 runs (20 atoms, spin-polarised): from 19 s (18 k-points, light settings) to 46 s (36 k-points) on 4 vCPUs (Intel Xeon), summing to 4.1 min.", "PBEsol+U single point, 2 runs (spin-polarised): 19 s (10 atoms, 8×8×8 k-mesh) and 51 s (20 atoms, 280 k-points) on 16 vCPUs (Intel Xeon).", "PBEsol+U search for the lowest filling of the orbitals, 2 runs (20 atoms, 8 k-points, spin-polarised, light settings): 25 s to 1.9 min each on 4 vCPUs (Intel Xeon).", "PBEsol+U single point with band energies, 3 runs (10 atoms, 8×8×8 k-mesh, spin-polarised): from 17 s (bands at 39 k-points) to 67 s (bands at 400 k-points) on 16 vCPUs (Intel Xeon), summing to 1.7 min.", "HSE06 DFPT permittivity and Born charges with their ground state (10 atoms, 6×6×6 k-mesh, further k-points of its own for the field's response, spin-polarised): 36 min on 32 vCPUs (Intel Xeon).", "Together these used 31 vCPU-hours."]}}